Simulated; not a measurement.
{"formula": "Rb3AgNp2O9", "space_group": "P-3m1", "property": "electric field gradients and quadrupole couplings", "method": {"name": "r²SCAN", "program": "dft", "known_error": "In our tests on 74 crystals, 83 quadrupole couplings of various elements lay typically 10% from the measured ones, and within 25% four times in five, though small ones can be far off."}, "notes": ["The gradients are for atoms at rest. Vzz is the tensor's principal value of largest size. A coupling is the size of eQVzz/h, for the isotope's tabulated quadrupole moment Q (Stone, IAEA, INDC(NDS)-0833, 2021). A site's number counts its element's sites in the structure's order.", "Spin–orbit coupling is left out, which can move the gradients at and beside Np. In our tests it moved some heavy elements' by next to nothing, and Bi's in Bi₂Se₃ by over half.", "The remaining notes are on the crystal's structure and ground state.", "The ground state's two gaps alone don't show whether spin–orbit coupling has inverted the bands.", "Where empty 5f levels set the gap, that in r²SCAN can be far narrower than a hybrid functional's, and we haven't tested it against measurement.", "With spin–orbit coupling a gap in r²SCAN is usually too narrow, unless the bands are inverted, so it needn't be nearer the real one than the gap without."], "structure": {"cell": {"a": 6.1, "c": 7.552}, "sites": [["Rb", "1a", 0, 0, 0], ["Rb", "2d", "1/3", "2/3", 0.3511], ["Ag", "1b", 0, 0, 0.5], ["Np", "2d", "1/3", "2/3", 0.84], ["O", "3e", 0.5, 0, 0], ["O", "6i", 0.183, 0.817, 0.6941]], "relaxed_in": "r²SCAN", "starting_structure": "a calculated one from the Alexandria database"}, "values": {"sites": {"Rb1": {"Vzz_1e21_V_per_m2": -1.21, "asymmetry": 0.0, "Vzz_axis": "along c", "isotope": "87Rb", "quadrupole_coupling_size_MHz": 3.92, "highest_NQR_line_MHz": 1.96}, "Rb2": {"Vzz_1e21_V_per_m2": 0.66, "asymmetry": 0.0, "Vzz_axis": "along c", "isotope": "87Rb", "quadrupole_coupling_size_MHz": 2.12, "highest_NQR_line_MHz": 1.06}, "Ag": {"Vzz_1e21_V_per_m2": -1.15, "asymmetry": 0.0}, "Np": {"Vzz_1e21_V_per_m2": null}, "O1": {"Vzz_1e21_V_per_m2": 5.76, "asymmetry": 0.02, "isotope": "17O", "quadrupole_coupling_size_MHz": 3.57, "highest_NQR_line_MHz": 1.07}, "O2": {"Vzz_1e21_V_per_m2": 4.24, "asymmetry": 0.01, "isotope": "17O", "quadrupole_coupling_size_MHz": 2.62, "highest_NQR_line_MHz": 0.787}}}, "ground_state": {"method": "r²SCAN", "program": "dft", "energy_above_hull_meV_per_atom": 77, "magnetic_order": "none"}, "notes_on_the_results": {"notes": ["In 10²¹ V/m², Vzz comes out as +17.8 (asymmetry 0.00) at Np. That isn't given as a value, since the f shell may be partly filled, and this calculation can't be relied on for which of its orbitals are filled."]}, "run_times": {"this_property": ["r²SCAN single point with electric field gradients (15 atoms, 144 k-points): 42 s on 4 vCPUs (Intel Xeon)."]}}